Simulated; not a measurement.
{"formula": "C9H18Cl4N3O2P3", "space_group": "P-1", "property": "band gap", "method": {"name": "HSE06, without phonons or spin–orbit coupling, but for the values that name the coupling", "program": "dft", "known_error": "In our tests on crystals of molecules or rare-gas atoms, HSE06's gap was 2 to 4.6 eV narrower than our G₀W₀'s and 3.8 narrower than one measured band gap, though 0.3 above one edge of absorption."}, "notes": ["HSE06's band edges were sought on its k-mesh, at points where the ground state's bands lie at or near their edges, and where its own levels pointed to a narrower gap. So a place that symmetry doesn't fix is usually taken from those bands, and is only rough.", "Coordinates of k are in the reciprocal axes of the conventional cell."], "values": {"band_gap_eV": 5.86, "gap_type": "direct", "valence_top_at": "near k = (0.09, 0.04, −0.12)", "conduction_bottom_at": "near k = (0.09, 0.04, −0.12)", "least_direct_gap_eV": 5.86, "band_gap_with_spin_orbit_eV": 5.86}, "structure": {"cell": {"a": 8.123, "b": 8.941, "c": 12.673, "alpha": 83.34, "beta": 84.74, "gamma": 71.04}, "sites": [["C", "2i", 0.0796, 0.0998, 0.2235], ["C", "2i", 0.0892, 0.0512, 0.1101], ["C", "2i", 0.1084, 0.8084, 0.7425], ["C", "2i", 0.151, 0.3614, 0.1552], ["C", "2i", 0.1638, 0.9554, 0.3009], ["C", "2i", 0.188, 0.2116, 0.2322], ["C", "2i", 0.2674, 0.5828, 0.0731], ["C", "2i", 0.274, 0.9771, 0.0637], ["C", "2i", 0.2996, 0.432, 0.1485], ["H", "2i", 0.02, 0.1557, 0.0585], ["H", "2i", 0.0162, 0.9676, 0.111], ["H", "2i", 0.0303, 0.4509, 0.1799], ["H", "2i", 0.1177, 0.7814, 0.6599], ["H", "2i", 0.1531, 0.6975, 0.7932], ["H", "2i", 0.1366, 0.9852, 0.3833], ["H", "2i", 0.1331, 0.3352, 0.0755], ["H", "2i", 0.1547, 0.6773, 0.1021], ["H", "2i", 0.1717, 0.2449, 0.3141], ["H", "2i", 0.2422, 0.5624, -0.0065], ["H", "2i", 0.2723, 0.9431, 0.9839], ["H", "2i", 0.3042, 0.9155, 0.2847], ["H", "2i", 0.3187, 0.4574, 0.2283], ["H", "2i", 0.3254, 0.1418, 0.2207], ["H", "2i", 0.3504, 0.0585, 0.0579], ["H", "2i", 0.3433, 0.8703, 0.1124], ["H", "2i", 0.3797, 0.6255, 0.0652], ["H", "2i", 0.4213, 0.3426, 0.1233], ["P", "2i", 0.022, 0.23, 0.6269], ["P", "2i", 0.2939, 0.2654, 0.7215], ["P", "2i", 0.3032, 0.9828, 0.6574], ["O", "2i", 0.1098, 0.8176, 0.2879], ["O", "2i", 0.2331, 0.8907, 0.7556], ["N", "2i", 0.1048, 0.3411, 0.6791], ["N", "2i", 0.1543, 0.0761, 0.5783], ["N", "2i", 0.4004, 0.0861, 0.7058], ["Cl", "2i", 0.1249, 0.6355, 0.4888], ["Cl", "2i", 0.2793, 0.2983, 0.8775], ["Cl", "2i", 0.4422, 0.4017, 0.662], ["Cl", "2i", 0.4789, 0.8154, 0.5774]], "relaxed_in": "r²SCAN+rVV10", "starting_structure": "a measured one from the Crystallography Open Database"}, "ground_state": {"method": "r²SCAN+rVV10", "program": "dft", "energy_above_hull_meV_per_atom": 165, "band_gap_eV": 4.8, "magnetic_order": "none"}, "notes_on_the_results": {"notes": ["The valence bands are as high at a point near k = (0.13, 0.13, −0.42), to within 0.01 eV.", "Spin–orbit coupling doesn't change the gap in r²SCAN on this structure, and so is taken not to change HSE06's."]}, "run_times": {"this_property": ["HSE06 single point with band energies (78 atoms, 8 k-points, bands at 6 k-points): 56 s on 32 vCPUs (Intel Xeon).", "r²SCAN single point, 2 runs (78 atoms): 23 s (12 k-points) and 56 s (60 k-points) on 16 vCPUs (Intel Xeon).", "r²SCAN single point with band energies, 3 runs (78 atoms, 12 k-points): from 17 s (bands at 23 k-points) to 68 s (bands at 95 k-points) on 16 vCPUs, summing to 1.9 min.", "r²SCAN+SOC single point with band energies (78 atoms, 12 k-points, with a search for the band edges over many further k-points): 39 s on 16 vCPUs (Intel Xeon).", "Together these used 92 vCPU-minutes.", "Of these, the runs added for a study of the band edges with spin–orbit coupling (methods run: r²SCAN, r²SCAN+SOC) used 62 vCPU-minutes.", "A calculation may also rest on runs that weren't added for it."]}}